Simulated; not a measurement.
{"formula": "Bi12TiO20", "space_group": "I23", "property": "point defect", "of": {"defect": "N on O's site", "site": ["O", "8c", 0.1932, 0.1932, 0.1932]}, "method": {"name": "r²SCAN supercell at one k-point, searched from several starting structures in PBEsol, corrected for its size, and set against HSE06's band edges", "program": "VASP 6.6.1, with our DFT code for the band edges and the permittivity, and pydefect 0.10.1 for the correction", "known_error": "Twenty-four acceptors' levels were 0.26 eV from measured ones on average, and mostly too deep; formation energies were 0.5 eV off for Schottky and Frenkel pairs, nearly all in halides, and a like calculation of neutral oxygen vacancies was 0.8 eV off."}, "notes": ["Charges from +3 to −1 were calculated, in a supercell of 66 atoms whose images lie 10.2 Å apart. There, at one mean-value k-point, away from Γ, VASP relaxed 23 defect structures with PBEsol, and then, with r²SCAN, the best at each charge that the defect held. A relaxation stops, often at its first step in the second functional, once it is predicted to gain under 4 meV more in the first or 8 meV in the second, and that gain is counted. One that runs out of steps may have up to 50 meV left. The size correction (after Kumagai and Oba) uses a static permittivity of 42. Of three sites it is on the one that is lowest at a charge of −1, by 0.03 and 0.35 eV in PBEsol. Its other charges were started only there, and on another site its levels may differ.", "Each charge's spin was chosen at a k-point that splits degenerate levels, and in PBEsol unless another came close there, so a higher one may be the true one. Only the nearest neighbours are listed, so longer bonds may be left out. In such a compound of Bi and Ti, HSE06's gap may be too wide as well as too narrow, and the levels' depths err with it. The edges' error also passes into the formation energies of charged states, and of those with a shallow or localised carrier.", "The remaining notes are on the crystal's structure and ground state.", "With spin–orbit coupling a gap in r²SCAN is usually too narrow, so it needn't be nearer the real one than the gap without."], "caution": "Some of these results are doubtful; see the notes after them.", "structure": {"cell": {"a": 10.216}, "sites": [["Bi", "24f", 0.0159, 0.1769, 0.3189], ["Ti", "2a", 0, 0, 0], ["O", "8c", 0.1932, 0.1932, 0.1932], ["O", "8c", 0.3967, 0.3967, 0.3967], ["O", "24f", 0.0125, 0.3667, 0.7479]], "relaxed_in": "r²SCAN", "starting_structure": "a calculated one from the Materials Project"}, "values": {"host_band_gap_eV": 3.53, "stable_charges": null, "transition_levels": [{"charges": "+3/+2", "above_valence_band_eV": 1.23, "below_conduction_band_eV": 2.3}, {"charges": "+2/+1", "above_valence_band_eV": null, "below_conduction_band_eV": null}, {"charges": "+1/-1", "above_valence_band_eV": null, "below_conduction_band_eV": null}], "formation_energy_with_fermi_level_at_valence_band_top_eV": {"+3": -0.39, "+2": 0.84, "+1": null, "0": 3.5, "-1": 4.54}, "formation_energy_with_fermi_level_in_mid_gap_eV": 2.77, "growth_for_these_energies": {"favours_the_defect": "most", "chemical_potentials_from_elements_at_0_K_eV": {"N": -1.03, "O": -2.16}, "in_equilibrium_with": ["elemental Bi", "N₂ gas at 1000 K and 1 bar", "solid Bi₄Ti₃O₁₂ from the Materials Project"]}, "unpaired_electrons": {"+3": null, "+2": 1, "+1": 0, "-1": 0}, "capture_of_a_carrier": {"charge_before": 0, "captures": "electron", "zero_phonon_line_eV": 2.49, "relaxation_energy_eV": 1.04, "mean_phonon_energy_meV": 34, "huang_rhys_factor": 30.9, "classical_barrier_to_nonradiative_capture_eV": 0.51, "emission_peak_if_radiative_eV": 1.45, "emission_width_at_300_K_eV": 0.58}}, "ground_state": {"method": "r²SCAN", "program": "our DFT code", "energy_above_hull_meV_per_atom": 0, "magnetic_order": "none"}, "notes_on_the_results": {"notes": ["Aligned by the mean electrostatic potential, HSE06's valence-band top lies 0.49 eV below r²SCAN's, and its conduction-band bottom 0.21 eV above r²SCAN's, whose gap is 2.83 eV with the supercell's settings. These values leave out spin–orbit coupling, which narrows the ground state's gap by 0.29 eV. Unless it is said below, a deep level stays put while those edges move, so its depth changes by that edge's shift.", "At a charge of −1, it has 3 Bi at 2.18 Å, where O had 3 Bi at 2.23 Å. At a charge of +2, with one unpaired electron and 87% of the atoms' spin on one N and one O, it has 1 O at 1.33 Å and 1 Bi at 2.24 Å, where O had 3 Bi at 2.23 Å (of which 2 Bi are now 2.50 to 3.78 Å away), and lies 1.4 Å off the site, and one Bi atom has moved 0.7 Å off its site. At a charge of +3, with two unpaired electrons and 85% of the atoms' spin on one N and one O, it has 1 O at 1.29 Å, where O had 3 Bi at 2.23 Å (of which 3 Bi are now 2.47 to 3.07 Å away), and lies 0.6 Å off the site, and one O atom has moved 1.0 Å towards the defect's site.", "At a charge of +1 it or the atoms near it can rearrange, but the best such structure that was found misses being stable by 0.61 eV where it comes nearest: it has 1 O at 1.52 Å and 2 Bi at 2.24 to 2.34 Å, where O had 3 Bi at 2.23 Å (of which 1 Bi is now 3.99 Å away), and lies 1.5 Å off the site.", "At a charge of 0 the defect can capture an electron from the conduction-band bottom, which frees 2.49 eV. The atoms then move, by 4.9 amu^½ Å in mass-weighted distance, and give 1.04 eV to phonons, so the emission peaks at 1.45 eV. Of that relaxation, 0.30 eV is the correction for the cell's size, mostly for the ions' polarisation beyond it. The motion and its forces are only those within the cell. By the forces that set off that motion, the phonons' mean energy is 34 meV, and so the Huang–Rhys factor is 31. That makes the band 0.44 eV wide at half its height in the cold, and 0.58 eV at 300 K. The two states' parabolas cross 0.51 eV up, which is the classical barrier to capture without light. Any error in HSE06's gap passes into these energies. This capture is at the level (0/−1), 1.04 eV above the valence-band top and 2.49 eV below the conduction-band bottom. That isn't among the levels above, since the state at a charge of 0 misses being stable by 0.20 eV where it comes nearest. In that state, with one unpaired electron and 72% of the atoms' spin on one N, it has 3 Bi at 2.29 Å, where O had 3 Bi at 2.23 Å. Stiff modes rule the phonons' mean energy, so the Huang–Rhys factor is a lower bound. In our tests in GaN, this method's emission peaks were 0.15 to 0.9 eV too low.", "The spin isn't settled, since with no unpaired electrons the charge of +3 lies only about 0.05 eV higher than with two.", "The closed shell at a charge of +1 came out unstable beside a stable open one, from whose structure it wasn't started. So a lower form or spin of it may have been missed, and its energy and levels aren't settled.", "These numbers aren't settled, and are only for information. The charges that came out stable are +3, +2 and −1. With the Fermi level at the valence-band top, the formation energy came out at 2.68 eV at a charge of +1. Counted from the valence-band top, the runs put the level (+2/−1) at 1.23 eV.", "N₂ and O₂ are taken as no richer than at 1000 K and 1 bar, and all else is at 0 K. With the Fermi level less than 0.13 eV above the valence-band top its energy is below zero, so it would form until it had pushed the Fermi level back.", "The remaining notes are on the crystal's structure and ground state.", "The ground state's band edges weren't searched for again with spin–orbit coupling, so its gap with that may be too wide.", "Without spin–orbit coupling, a wide gap in r²SCAN of an oxide of Bi is typically within about 10% of the measured edge of absorption."]}, "run_times": {"this_property": ["Our DFT code, r²SCAN single point (33 atoms, 5×5×5 k-mesh): 18 s on 16 vCPUs (AMD EPYC).", "Our DFT code, HSE06 single point with band energies (33 atoms, 3×3×3 k-mesh, bands at 2 k-points): 2.4 min on 16 vCPUs (AMD EPYC).", "Our DFT code, r²SCAN single point with band energies (33 atoms, 32 k-points, bands at 4 k-points): 29 s on 4 vCPUs (AMD EPYC).", "Our DFT code, r²SCAN DFPT Γ-point phonons, permittivity and Born charges with their ground state (33 atoms, 3×3×3 k-mesh, further k-points of its own for the field's response): 3.2 min on 16 vCPUs (AMD EPYC).", "pydefect, finite-size charge corrections, 27 runs: 2 to 3 s each on 4 vCPUs (AMD EPYC), summing to 69 s.", "Its runs, timed or not, include those on the perfect crystal, and any on an element, but not those behind its hull of competing phases."]}}